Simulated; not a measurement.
{"defect": "Nb in place of Hf", "place": "2.6 Å from the electrode's outer plane at interface 1", "stack": "amorphous HfO₂ between TiN(001) electrodes with 5.2 more O per nm²", "series": ["Nb in place of the oxide's cation, in a stack of amorphous HfO₂ between TiN(001) electrodes with 5.2 more O per nm², by its depth", "Impurities in place of the oxide's cation at interface 1, in a stack of amorphous HfO₂ between TiN(001) electrodes with 5.2 more O per nm², by the element", "Nb in place of the oxide's cation at the interface, for amorphous HfO₂ between electrodes, by the electrode"], "model": "The clean cell has 301 atoms and an area of 116 Å², with sides of 10.8 and 10.8 Å. It repeats the electrode and the oxide with no vacuum, so it's a shorted capacitor with two interfaces, whose outer planes of metal are 20.0 Å apart. The electrode is 5 atomic planes of rock-salt TiN(001). It has r²SCAN's lattice. The oxide has 6 O atoms beyond its formula for each interface. So thin a glass lies partly in layers along the electrodes. In r²SCAN this glass's bands lie about 0.3 eV higher in its middle than near its faces, which a charged defect feels, and which the given edges average out. The learned potential PET-MAD melted the oxide and cooled it over 19 ps to its bulk's density, with springs that kept the electrode whole and the layers from mixing. r²SCAN took the lowest of 3 such stacks, tried 14 local disturbances on it (none of the last round lowered it by over 0.06 eV), and relaxed its atoms and period. It is one model, and a real interface has many structures. A barrier comes from a straight line through the oxide's inner potentials, extended towards the metal, though in a glass they can bend. ", "method": "Plane-wave PAW DFT, with waves that fade out about a cutoff of 510 eV and end at 561, a shifted 2×2×1 k-mesh and 0.2 eV of Gaussian smearing, extrapolated to none. The meta-GGA r²SCAN relaxed all the atoms. The screened hybrid HSE06, the meta-GGA LAK and the GGA PBEsol are single points on its structures. Each functional's last run had a search for lower electronic states, and a free spin unless a note says otherwise. A hybrid gives the oxide the widest gap of these, and is the least suited to the metal. The learned potential PET-MAD relaxed 12 starts at this site. r²SCAN relaxed 4 of the resulting forms. Before r²SCAN's lowest form was chosen, another learned potential relaxed 64 distortions of the best so far, which gave no new form to try. The lattice is the clean stack's. Every formation energy includes r²SCAN's step to a 4×4×1 mesh, which is +0.07 eV. The oxide's band edges are its bulk's in the same functional, lined up by the potential at its inner atoms. A glass's lie in the tails of its bands. The cell is neutral, so any charge on the defect comes from the electrodes, whose Fermi level sets it. Every value is for this cell's 8.6 × 10¹³ defects per cm², with no correction to a lone defect. Inside the oxide that density favours smaller charges, lowers a positive defect's levels and raises a negative one's. No value has vibrations or temperature.", "known_errors": "Against 10 measured barriers for electrons, in stacks with stoichiometric interfaces, HSE06 was 1.34 eV off on average (42% of their size), mostly too low. That failed our check, as it did no better between like cases than predicting no change. Against 8 measured barriers for electrons, in stacks with oxidised interfaces, HSE06 was 0.80 eV off on average (25% of their size), mostly too low. That failed our check, as it did no better between like cases than predicting no change. A defect's shift of the barrier had the measured sign in 9 of 9 cases in HSE06, as a median over sites, though 7 of those medians were under 0.1 eV. No formation energy or size of a shift was checked. Where this model's barriers differ from a real gate's, a defect inside the oxide can take another charge there, and its energy differs by about its charge times that. In r²SCAN, doubling the cell's area (at one k-point) lowered the formation energies of charged defects inside the oxide by 0.07 to 0.21 eV in HfO₂ (four cases, averaging 3.5% of their mean size) and by 0.4 to 0.5 eV in SiO₂ (three, 23%). It moved two in amorphous Al₂O₃ by −0.1 and +0.7 eV, the second of which had rebuilt the small cell's glass, and two at an interface by up to 0.06 eV. A harder search, from other random starts, agreed within 0.02 eV in 22 of 23 sampled cases, and lowered one O vacancy in a glass by 1.4 eV (23%). Both used only PET-MAD. Further starts from another learned potential lowered 5 of 50 cases by over 0.1 eV, by a median of 0.4 eV (19%) and up to 4.8, and the method says whether this case had those. No search annealed, so a lower form can still be missed, above all in a glass.", "conventions": "A formation energy exchanges atoms with bcc Nb and hcp Hf. A solid element has its r²SCAN structure and no spin, and a hybrid's energy for a metal is a doubtful zero. Edges and peaks count from the Fermi level, and the near atoms' places from the defect, with z rising through the oxide from interface 1 to 2. The barrier runs from the Fermi level to the oxide's conduction edge. The bands' shift fades towards a far electrode because the two are shorted. The barrier's shift follows that of the bands back to the nearer interface, and a positive one raises the electrode's effective work function. A peak is one in the density of Kohn–Sham states on the oxide's atoms near the defect, between −5 and +2.8 eV, and isn't a charge transition level. An orbital of both spins that lay wholly on those atoms would count as two states.", "the_site_in_the_clean_stack_in_r²SCAN": [{"atom": "Hf191", "bonds_angstrom": ["O 1.99", "O 2.10", "O 2.13", "O 2.16", "O 2.20", "O 2.28", "O 2.45", "N 2.75"], "bader_charge": 2.7}], "formation_energy_eV": {"HSE06": 2.69, "LAK": 2.54, "r²SCAN": 2.63, "PBEsol": 2.34}, "shift_of_that_barrier_eV": {"HSE06": -0.17, "LAK": -0.16, "r²SCAN": -0.15, "PBEsol": -0.14}, "agreement_of_the_functionals": {"formation_energy": "the same sign in all, with a spread of 0.35 eV, or 14% of its mean size", "shift_of_the_barrier": "the same sign in all, with a spread of 0.03 eV, or 19% of its mean size"}, "relaxed_structure": {"r²SCAN": {"bonds_angstrom": {"Nb302": {"O286": 1.87, "O291": 2.02, "O283": 2.03, "O275": 2.12, "O230": 2.21, "O268": 2.6, "N105": 2.66}}, "largest_move_of_a_host_atom_angstrom": {"within 5 Å": 0.22, "beyond": 0.09}, "near_atoms_angstrom": {"Nb302": [0.0, 0.0, 0.0], "O286": [-0.51, -1.12, 1.41], "O291": [-0.4, 1.86, -0.68], "O283": [0.9, 1.19, 1.38], "O220": [1.92, 0.06, -0.7], "O275": [0.03, -1.99, -0.72], "O230": [-2.07, -0.45, -0.64], "O268": [-1.76, 1.18, 1.51], "N105": [-0.13, -0.11, -2.66], "O213": [2.36, -1.09, 1.67], "Hf160": [-1.83, -2.57, 0.31], "Hf266": [0.28, 3.11, 0.88], "Ti130": [1.97, 0.26, -2.63], "Ti123": [-0.53, 1.97, -2.6], "Ti109": [0.29, -2.25, -2.53], "Hf280": [-1.73, -0.34, 2.93], "Ti110": [-2.27, -0.51, -2.6]}}}, "electrons": {"HSE06": {"those_edges_as_the_layer_of_defects_shifts_them_eV": {"valence": -2.91, "conduction": 2.65}, "peaks_that_it_adds_in_that_gap": [{"eV": 1.89, "state": "empty", "states_on_the_near_atoms": 3.2, "mostly_on": ["Nb302"]}], "bader_electrons_gained_by_the_electrode": 0.33, "bader_charges": {"Nb302": 2.89, "O286": -1.19, "O291": -1.28, "O283": -1.29, "O220": -1.29, "O275": -1.23, "O230": -1.35}, "their_changes_from_the_clean_stack": {"O286": 0.12, "O291": 0.03, "O283": 0.06, "O220": 0.03, "O275": 0.01, "O230": 0.01}, "spin_on_the_near_atoms_muB": 0.0, "shift_of_the_oxide's_bands_eV_by_distance_from_that_interface": {"5 Å": -0.14, "8 Å": -0.12, "10 Å": -0.09, "13 Å": -0.07, "16 Å": -0.05}}, "LAK": {"those_edges_as_the_layer_of_defects_shifts_them_eV": {"valence": -2.27, "conduction": 2.32}, "peaks_that_it_adds_in_that_gap": [{"eV": 1.52, "state": "empty", "states_on_the_near_atoms": 3.2, "mostly_on": ["Nb302"]}, {"eV": 2.16, "state": "empty", "states_on_the_near_atoms": 1.5, "mostly_on": ["Nb302"]}], "bader_electrons_gained_by_the_electrode": 0.34, "bader_charges": {"Nb302": 2.87, "O286": -1.19, "O291": -1.28, "O283": -1.29, "O220": -1.28, "O275": -1.22, "O230": -1.35}, "their_changes_from_the_clean_stack": {"O286": 0.13, "O291": 0.03, "O283": 0.06, "O220": 0.03, "O275": 0.01, "O230": 0.01}, "spin_on_the_near_atoms_muB": 0.0, "shift_of_the_oxide's_bands_eV_by_distance_from_that_interface": {"5 Å": -0.13, "8 Å": -0.11, "10 Å": -0.09, "13 Å": -0.07, "16 Å": -0.05}}, "r²SCAN": {"those_edges_as_the_layer_of_defects_shifts_them_eV": {"valence": -2.18, "conduction": 2.27}, "peaks_that_it_adds_in_that_gap": [{"eV": 1.58, "state": "empty", "states_on_the_near_atoms": 3.1, "mostly_on": ["Nb302"]}, {"eV": 2.22, "state": "empty", "states_on_the_near_atoms": 1.3, "mostly_on": ["Nb302"]}], "bader_electrons_gained_by_the_electrode": 0.34, "bader_charges": {"Nb302": 2.82, "O286": -1.17, "O291": -1.25, "O283": -1.27, "O220": -1.26, "O275": -1.2, "O230": -1.32}, "their_changes_from_the_clean_stack": {"O286": 0.12, "O291": 0.03, "O283": 0.06, "O220": 0.03, "O275": 0.01, "O230": 0.01}, "spin_on_the_near_atoms_muB": 0.0, "shift_of_the_oxide's_bands_eV_by_distance_from_that_interface": {"5 Å": -0.12, "8 Å": -0.11, "10 Å": -0.08, "13 Å": -0.06, "16 Å": -0.05}}, "PBEsol": {"those_edges_as_the_layer_of_defects_shifts_them_eV": {"valence": -1.91, "conduction": 1.98}, "peaks_that_it_adds_in_that_gap": [{"eV": 1.5, "state": "empty", "states_on_the_near_atoms": 3.1, "mostly_on": ["Nb302"]}], "bader_electrons_gained_by_the_electrode": 0.3, "bader_charges": {"Nb302": 2.69, "O286": -1.12, "O291": -1.2, "O283": -1.22, "O220": -1.2, "O275": -1.14, "O230": -1.27}, "their_changes_from_the_clean_stack": {"O286": 0.11, "O291": 0.03, "O283": 0.05, "O220": 0.03, "O275": 0.01, "O230": 0.01}, "spin_on_the_near_atoms_muB": 0.0, "shift_of_the_oxide's_bands_eV_by_distance_from_that_interface": {"5 Å": -0.11, "8 Å": -0.09, "10 Å": -0.07, "13 Å": -0.06, "16 Å": -0.04}}}, "run_times": ["search of the defect's forms with the learned potential PET-MAD (301 atoms): 150 s on 16 vCPUs (Intel Xeon).", "relaxation with r²SCAN, 5 runs (301 atoms): 154 to 1,345 s each on 16 vCPUs (AMD EPYC, Intel Xeon).", "single point with r²SCAN, 4 runs (301 atoms): 286 to 807 s each on 32 vCPUs (AMD EPYC).", "relaxations with a learned potential, and not DFT (301 atoms): 14 s on one shared H100.", "single point with HSE06 (301 atoms): 254 s on one H200.", "run in the DFT code that needed a larger machine (301 atoms): 3,434 s on 60 vCPUs (Intel Xeon).", "single point with HSE06 (301 atoms): 224 s on one H100.", "single point with LAK, 2 runs (301 atoms): 704 to 1,916 s each on 32 vCPUs (AMD EPYC, Intel Xeon).", "single point with PBEsol, 2 runs (301 atoms): 631 to 1,742 s each on 32 vCPUs (AMD EPYC, Intel Xeon)."]}